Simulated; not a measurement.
{"step": "SiCl2N(C(CH3)(NCH(CH3)2))(CH(CH3)2)* → SiClN(C(CH3)(NCH(CH3)2))(CH(CH3)2)* + Cl*", "face": "δ-Ni₂Si(100)", "about": "Part of a network of reactions for the thermal atomic layer deposition of Ni2Si on itself. The slab was cut from the crystal at rev-vdW-DF2's lattice (a = 5.016, b = 3.715, c = 7.040 Å), and is 6.9 Å thick, with its lowest 44% of atoms held and Ni outermost. In rev-vdW-DF2 it had the lowest surface energy, by only 1 to 3%, of 57 endings of 9 low-index faces that aren't polar, each in its smallest cell, at chemical potentials midway between those of the film's equilibria with its two neighbouring solids. In rev-vdW-DF2's tests of this slab with Cl, CO and an adatom, a finer k-mesh than the energies' moved an energy of adsorption by up to 0.007 eV (0.5%), a wider cell (where the site was the same) by 0.009 eV (0.7%), and more held layers by 0.07 eV (5.0%), where the percentages are of those energies' mean size. The film is taken to be this form of the crystal, though it may grow in another, or be amorphous.", "method": "Plane-wave PAW DFT in our DFT code. rev-vdW-DF2 made the structures and vibrations, from starts that learned potentials proposed, and r²SCAN+rVV10, optB88-vdW and RPBE are single points on those structures. optB88-vdW is close kin to rev-vdW-DF2, so their agreement shows little, and RPBE has no dispersion, so it binds large fragments too weakly. A star marks what is adsorbed. Each fragment is alone in its cell on a clean face, where a film that grows is crowded and rough. Energies are electronic, with no zero-point energy unless they say so. The slab is Ni72Si36, with its lowest 48 atoms held, in a cell of 1.57 nm² by 25 Å, with a dipole correction. Its k-mesh is 2×2 shifted for structures and 2×2 shifted for energies, which are extrapolated from a Gaussian smearing of 0.2 eV. Each energy had a search for lower electronic states. rev-vdW-DF2's also tested for a magnet, and the other methods have spin only where it found one. Wavenumbers are with the slab held still, so by the reduced mass the stretch of a bond to one of its atoms is too low, by up to about half where that atom is much the lighter. Reactants and products are each at their lowest found, and apart, from runs that aren't among those timed here. Atoms count as bonded within 1.22 times the sum of their covalent radii plus 0.1 Å, and hollows of different stacking aren't told apart.", "search": "The learned potential PET-MAD began 18 scans and 40 guesses with the bonds half made, and refined the lowest, which it also tried at 24 other places. Another learned potential climbed from 32 copies of the lowest tops. DFT tried 4 of the lowest paths, and a lower one may exist. Moves between sites and conformers are taken to be faster than the step. One calculator jumped between all these structures, which is the likely cause of any warning on its trajectory's energy.", "known_errors": ["Against 15 barriers of small molecules on Ru, Rh, Ir and NiAl, derived from measurements (three are those of functionals that match molecular beams, one of them RPBE), the mean absolute error was 0.41 eV (46% of the mean size) in rev-vdW-DF2, 0.50 (55%) in r²SCAN+rVV10, 0.35 (39%) in optB88-vdW and 0.16 (18%) in RPBE. On average rev-vdW-DF2 put the 7 from the gas 0.56 eV (77%) too low, the 5 splittings on the surface 0.29 eV (31%) too low and the 3 recombinations 0.28 eV (22%) too high. In rev-vdW-DF2, 29 differences between them of over 0.2 eV (0.87 on average) were 58% off, and 86% had the right sign. So rev-vdW-DF2 missed our pass mark (0.2 eV and 25%, with differences under 50% off and 85% right in sign). RPBE met it. Trends between faces are barely tested. No measured case had a halogen, a precursor or a large ligand, or was on Mo or a silicide.", "A random 162 steps were searched again on PET-MAD alone, about three times as hard and from another seed. In rev-vdW-DF2 its top was over 0.1 eV lower (about 14% of a typical barrier) in 24, and that much higher in 11. Only 10 of the lower ones were converged saddles that lead to the products, and those were at most 0.5 eV lower.", "As a test of the program alone, VASP made r²SCAN+rVV10 single points on the same structures for 1099 steps of smaller fragments without spin. Its barriers differed from our DFT code's by a mean 0.004 eV (0.6% of their mean size), and by at most 0.03."], "outcome": "The top is a saddle that was converged on DFT's forces, with a negative curvature along its mode. DFT relaxations from its two sides gave the structures before and after it. Those could stop at 0.05 eV/Å, so either may be a shelf and no true minimum.", "top_above_the_reactants_eV": {"rev-vdW-DF2": 0.22, "r²SCAN+rVV10": 0.26, "optB88-vdW": 0.22, "RPBE": 0.23, "range": "0.04 eV, 17% of their mean size (0.04 eV without RPBE)"}, "reaction_energy_eV": {"rev-vdW-DF2": -0.48, "r²SCAN+rVV10": -0.6, "optB88-vdW": -0.35, "RPBE": -0.52, "range": "0.25 eV, 51% of their mean size (0.25 eV without RPBE)", "signs": "agree"}, "rates": {"about": "By transition-state theory, at kT/h over the highest in free energy of the top and the two sides, with no tunnelling, diffusion or count of equivalent paths. Where two fragments meet, a constant is per site, and is to be multiplied by both coverages. The adsorbate's atoms vibrate harmonically on a rigid slab, with imaginary modes and those under 50 cm⁻¹ raised to that, which understates the entropy of what is loosely bound.", "°C": [200, 300, 400], "forward": {"rev-vdW-DF2_zero_point_change_to_the_top_eV": -0.03, "rev-vdW-DF2_prefactor_over_the_top_at_300_°C_per_s": "6.1e+12", "log10_rate_constant_per_s": {"rev-vdW-DF2": [10.7, 11.1, 11.4], "r²SCAN+rVV10": [10.2, 10.7, 11.0], "optB88-vdW": [10.7, 11.1, 11.4], "RPBE": [10.6, 11.0, 11.3], "range": [0.5, 0.4, 0.4], "range_without_RPBE": [0.5, 0.4, 0.4]}}, "backward": {"rev-vdW-DF2_zero_point_change_to_the_top_eV": -0.02, "rev-vdW-DF2_prefactor_over_the_top_at_300_°C_per_s": "6.4e+12", "log10_rate_constant_per_s": {"rev-vdW-DF2": [5.6, 6.9, 7.8], "r²SCAN+rVV10": [3.8, 5.4, 6.5], "optB88-vdW": [7.0, 8.1, 8.8], "RPBE": [5.1, 6.4, 7.4], "range": [3.2, 2.7, 2.3], "range_without_RPBE": [3.2, 2.7, 2.3]}}}, "in_rev-vdW-DF2": {"apart": {"SiCl2N(C(CH3)(NCH(CH3)2))(CH(CH3)2)*": "N to 1 Ni; Si to 2 Ni and 1 Si; Cl to 1 Ni", "SiClN(C(CH3)(NCH(CH3)2))(CH(CH3)2)*": "N to 1 Ni; H to 1 Ni; Si to 3 Ni and 1 Si", "Cl*": "Cl to 2 Ni"}, "along_the_path": {"before": {"eV_against_the_top_on_the_structures_mesh": -0.19, "parting_Si28–Cl30_Å": 2.27, "bonded": "N to 1 Ni; Si to 2 Ni and 1 Si; Cl to 1 Ni"}, "top": {"eV_against_the_top_on_the_structures_mesh": 0.0, "parting_Si28–Cl30_Å": 3.03, "bonded": "N to 1 Ni; Si to 2 Ni and 1 Si; Cl to 1 Ni"}, "after": {"eV_against_the_top_on_the_structures_mesh": -0.07, "parting_Si28–Cl30_Å": 3.49, "bonded": "N to 1 Ni; Si to 2 Ni and 1 Si; Cl to 1 Ni and 1 Si"}}, "at_the_top": {"bonds_to_the_slab_Å": {"N6–Ni(s)": [1.99], "Si28–Ni(s)": [2.19, 2.26], "Si28–Si(s)": [2.86], "Cl30–Ni(s)": [2.22]}, "own_bonds_Å": {"C1–C5": 1.51, "C5–N6": 1.3, "N6–C7": 1.5, "C7–C9": 1.53, "C7–C13": 1.53, "C5–N17": 1.42, "N17–C18": 1.51, "C18–C20": 1.53, "C18–C24": 1.53, "N17–Si28": 1.75, "Si28–Cl29": 2.1}, "bader_charge_e": -0.19, "bader_charges_e": {"C1": 0.01, "C5": 0.98, "N6": -1.07, "C7": 0.32, "C9": 0.01, "C13": 0.01, "N17": -1.43, "C18": 0.31, "C20": 0.02, "C24": 0.01, "Si28": 1.76, "Cl29": -0.74, "Cl30": -0.53}, "work_function_eV": {"clean": 4.96, "with_it": 4.29}, "d_band_centre_of_the_bonded_atoms_when_clean_eV": -1.44, "largest_move_of_a_slab_atom_Å": 0.26, "wavenumbers_cm-1": "62i 37 57 59 69 73 83 87 100 112 129 142 150 179 191 219 223 234 240 242 249 277 278 290 295 371 385 432 458 469 495 521 554 591 680 804 827 881 890 906 916 918 929 962 1012 1018 1091 1098 1110 1117 1144 1156 1205 1294 1301 1327 1336 1341 1347 1353 1355 1369 1412 1414 1417 1420 1426 1433 1440 1445 1446 1454 1523 2830 2887 2921 2926 2930 2947 2968 2980 2984 2999 3004 3010 3014 3014 3018 3038 3052", "structure_Å": "C1 0.00 0.00 4.24; H2 -0.62 0.89 4.43; H3 -0.60 -0.89 4.47; H4 0.86 0.04 4.94; C5 0.47 0.03 2.80; N6 0.85 -1.03 2.13; C7 1.06 -2.27 2.93; H8 1.02 -1.99 4.00; C9 -0.03 -3.32 2.70; H10 0.11 -3.83 1.73; H11 -1.03 -2.87 2.72; H12 0.03 -4.09 3.48; C13 2.47 -2.81 2.71; H14 2.59 -3.17 1.66; H15 3.23 -2.04 2.90; H16 2.65 -3.67 3.38; N17 0.51 1.30 2.20; C18 1.70 2.16 2.55; H19 1.80 2.85 1.70; C20 1.53 3.00 3.82; H21 0.64 3.64 3.78; H22 1.47 2.37 4.72; H23 2.42 3.65 3.94; C24 2.98 1.33 2.63; H25 2.99 0.68 3.52; H26 3.85 2.00 2.69; H27 3.11 0.69 1.74; Si28 -0.89 2.11 1.52; Cl29 -1.95 3.12 3.03; Cl30 -2.68 -0.29 1.95; Ni(s) 0.99 -1.11 0.15; Si(s) 0.12 0.87 -0.86; Ni(s) -0.80 2.94 -0.51; Ni(s) -2.12 0.83 0.12"}}, "notes": ["Whatever has over nine atoms other than H is in a wider cell than the rest. Each energy is taken against its own cell's clean slab."], "run_times": ["a search for a fragment's poses with the learned potential PET-MAD (138 atoms): 2,006 s on 16 vCPUs (Intel Xeon).", "a search for a step's saddles with the learned potential PET-MAD (138 atoms): 1,036 s on 16 vCPUs (AMD EPYC).", "rev-vdW-DF2 search for a saddle and its ends in our DFT code, with the learned potential PET-MAD choosing the steps, 2 runs (138 atoms): 729 to 1,768 s each on 16 vCPUs (Intel Xeon).", "rev-vdW-DF2 relaxation of a slab in our DFT code (108 atoms): 70 s on 16 vCPUs (AMD EPYC).", "rev-vdW-DF2 single point on a slab in our DFT code, with a search for lower electronic states, 3 runs (108 to 138 atoms): 65 to 739 s each on 16 vCPUs (AMD EPYC, Intel Xeon).", "r²SCAN+rVV10 single point on a slab in our DFT code, with a search for lower electronic states, 2 runs (108 to 138 atoms): 272 to 485 s each on 16 vCPUs (AMD EPYC, Intel Xeon).", "optB88-vdW single point on a slab in our DFT code, with a search for lower electronic states, 2 runs (108 to 138 atoms): 61 to 76 s each on 16 vCPUs (AMD EPYC).", "RPBE single point on a slab in our DFT code, with a search for lower electronic states, 2 runs (108 to 138 atoms): 39 to 70 s each on 16 vCPUs (AMD EPYC).", "searches for saddles and their ends with a learned potential, and not DFT (138 atoms): 35 s on one shared H100.", "rev-vdW-DF2 force constants of an adsorbate by finite differences in our DFT code, 5 runs (138 atoms): 1,015 to 3,050 s each on 16 vCPUs (AMD EPYC, Intel Xeon)."]}